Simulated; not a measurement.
{"formula": "SrRh6Si4", "space_group": "P-6m2", "property": "Bader charges", "method": {"name": "r²SCAN, with Bader's analysis of the density", "program": "our DFT code", "known_error": "In our tests on over 100 crystals, our DFT code's and VASP's mean charges of an element differed by 0.01 e in the median, and by about 0.3 e at most, in perchlorates, where our DFT code's match a calculation with all the electrons."}, "notes": ["Sites are numbered by element in the order of the structure's list, and are given only where an element's atoms differ by 0.05 e or more.", "A Bader charge is not an oxidation state: in a salt it's usually smaller, and in an alloy it also counts how the atoms share the space.", "Our own script averages the atoms' charges, and gives any maximum of the density on a bond between two like atoms of a non-metal or metalloid to those atoms.", "Electrons between the atoms, as in an electride, count as an atom's unless the density has a maximum there."], "values": {"mean_charges_e": {"Sr": 1.35, "Rh": -0.65, "Si": 0.64}, "charges_of_unlike_sites_e": {"Si1": 0.94, "Si2": 0.55}, "mean_basin_volumes_Å3": {"Sr": 15.7, "Rh": 16.8, "Si": 11.3}}, "structure": {"cell": {"a": 7.023, "c": 3.787}, "sites": [["Sr", "1a", 0, 0, 0], ["Rh", "3j", 0.5333, 0.4667, 0], ["Rh", "3k", 0.201, 0.799, 0.5], ["Si", "1c", "1/3", "2/3", 0], ["Si", "3k", 0.7961, 0.2039, 0.5]], "relaxed_in": "r²SCAN", "starting_structure": "a calculated one from the Open Quantum Materials Database"}, "ground_state": {"method": "r²SCAN", "program": "our DFT code", "energy_above_hull_meV_per_atom": 0, "magnetic_order": "none"}, "run_times": {"this_property": ["Our DFT code, r²SCAN single point with Bader charges (11 atoms, 637 k-points): 38 s on 4 vCPUs (AMD EPYC)."]}}